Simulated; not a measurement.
{"formula": "EuAg5In", "space_group": "Pnma", "property": "orbital make-up of the electronic states", "method": {"name": "r²SCAN, with Löwdin's projections of the states", "program": "our DFT code", "known_error": "In our tests on 61 crystals, our DFT code and VASP agreed within 0.05 eV on a centre and 1 point on a share nine times in ten, but another choice of orbitals often changes a share by 10 to 60% of itself, and typically moves a centre by 0.1 eV, or by 0.3 for an early metal's d and 0.7 for a metal's p."}, "notes": ["Our DFT code projects the states on free atoms' orbitals, made orthogonal by Löwdin's method, and our own script averages over energy, so counts and shares are approximate.", "A shell's centre is the mean energy of the middle 80% of its filled states, over all its element's atoms, and its marks are the means around their 10% and 90% points. Its count includes its share of the bonds, so a formally empty shell has one too.", "Energies are from the Fermi level, and states are counted down to −12 eV, or −17 for Eu 5d, In 5s and In 5p. A shell may have gaps between its marks, so its centre is a mean and needn't be a level. Weight in a distant band can pull a mark far out, and the centre too.", "Densities of states are of both spins, and are converged to about 5%, except beside narrow peaks and in dips. Those at the Fermi level are averaged over about 0.1 eV, so beside a steep edge they take in its tail.", "The rest of the states lies in shells that aren't named, such as most elements' outer s, or in no orbital, as between the atoms. Most metals' empty p shells aren't projected on, so their neighbours' counts and shares take in part of that weight.", "The d shell of Eu is wide enough to take in part of the neighbours' states, so its weight in the filled states and at the Fermi level can be too high.", "These states are calculated without spin–orbit coupling, which would split Eu 4f and In 5p.", "The remaining notes are on the crystal's structure and ground state.", "r²SCAN puts Eu's filled 4f levels too high, which narrows the gap of a compound of divalent Eu or closes it, and its volume can be 5% too small.", "r²SCAN can choose the wrong magnetic order in a metal."], "caution": "The crystal's structure or ground state is in some doubt; see the notes after the results.", "values": {"filled_shells": {"Eu 5d": {"electrons_per_atom": 1.7, "centre_eV": -2.84, "lower_mark_eV": -6.2, "upper_mark_eV": -0.3}, "Eu 4f": {"electrons_per_atom": 6.9, "centre_eV": -0.38, "lower_mark_eV": -0.5, "upper_mark_eV": -0.3}, "Ag 4d": {"electrons_per_atom": 9.8, "centre_eV": -4.93, "lower_mark_eV": -6.1, "upper_mark_eV": -3.8}, "In 5s": {"electrons_per_atom": 1.3, "centre_eV": -5.74, "lower_mark_eV": -7.6, "upper_mark_eV": -1.7}, "In 5p": {"electrons_per_atom": 2.6, "centre_eV": -2.47, "lower_mark_eV": -5.6, "upper_mark_eV": -0.3}}, "states_at_the_fermi_level_per_eV_per_atom": 0.43, "mean_states_per_eV_per_atom_in_ranges_from_the_fermi_level": {"−1.5 to 0 eV": 0.98, "−0.3 to 0 eV": 0.64, "0 to 0.3 eV": 0.4, "0 to 1.5 eV": 0.35}, "shares_at_the_fermi_level_percent": {"In 5p": 28, "Eu 5d": 18, "Eu 4f": 17, "Ag 4d": 7, "In 5s": 2, "the rest": 28}, "states_at_the_fermi_level_per_eV_per_atom_of_its_element": {"Eu 5d": 0.53, "Eu 4f": 0.52, "Ag 4d": 0.045, "In 5s": 0.059, "In 5p": 0.84}}, "structure": {"cell": {"a": 9.091, "b": 5.659, "c": 11.372}, "sites": [["Eu", "4c", 0.241, 0.25, 0.0593], ["Ag", "4c", 0.0966, 0.25, 0.5194], ["Ag", "4c", 0.1815, 0.25, 0.7596], ["Ag", "4c", 0.4304, 0.25, 0.5887], ["Ag", "8d", 0.0657, 0.0062, 0.307], ["In", "4c", 0.3537, 0.25, 0.3536]], "relaxed_in": "r²SCAN", "starting_structure": "a measured one from the Crystallography Open Database"}, "ground_state": {"method": "r²SCAN", "program": "our DFT code", "energy_above_hull_meV_per_atom": 0, "magnetic_order": "antiferromagnetic", "kind_of_order_is_decided_in_this_method": false}, "notes_on_the_results": {"notes": ["Within 1.5 eV of the Fermi level the density of states, per eV and atom and averaged over about 0.1 eV, is highest (4.59) at −0.40 eV. It stays above half of that from −0.47 to −0.28 eV. Within 1.5 eV of the Fermi level it is lowest (0.22) at +1.45 eV.", "The remaining notes are on the crystal's structure and ground state.", "The magnetic order is undecided, since the lowest states are too close to rank with confidence."]}, "run_times": {"this_property": ["Our DFT code, r²SCAN single point with density of states (28 atoms, 84 k-points, 576-point k-mesh for the density of states, spin-polarised): 22 min on 16 vCPUs (Intel Xeon)."]}}